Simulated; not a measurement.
{"material": "amorphous Zr₆₅Ta₂₉Hf₆ oxide", "nominal_atomic_percent": {"Hf": 1.91, "O": 68.2, "Ta": 9.22, "Zr": 20.67}, "how_its_cells_were_made": "The learned potential PET-MAD-S 1.6 cooled 6 melts of about 101 atoms (starting temperature 4000 to 4400 K) at 88 to 97 K/ps, with its pressure corrected to DFT's, to 45% of their starting temperature, and then to 300 K in a few ps. VASP, in r²SCAN+rVV10 without spin, then relaxed each glass's atoms and volume at 0 K. Springs kept the hot anions from pairing. So fast a quench leaves more disorder than a real glass has, and the composition may really crystallise or unmix.", "cell": "Number 4 of 6. One cell's values scatter about the glass's.", "atoms_in_the_cell": {"Hf": 1, "O": 69, "Ta": 10, "Zr": 21}, "structure": {"method": "A learned potential's quench, last relaxed in r²SCAN+rVV10 by our DFT code.", "cubic_cell_side_angstrom": 10.878, "positions_angstrom": {"Hf": [[7.2, 4.84, 10.48]], "O": [[8.46, 5.73, 3.29], [5.02, 10.46, 10.05], [1.95, 1.71, 0.75], [7.71, 7.49, 5.19], [3.85, 2.12, 5.61], [8.74, 10.52, 3.28], [3.88, 2.44, 2.2], [9.83, 8.44, 4.26], [4.05, 10.54, 4.46], [0.76, 4.84, 9.24], [1.61, 0.66, 6.06], [4.72, 8.37, 8.38], [8.56, 6.36, 0.06], [10.22, 0.15, 8.77], [10.4, 0.83, 1.45], [5.98, 8.92, 1.3], [7.08, 10.8, 6.27], [6.08, 4.1, 1.19], [6.29, 5.03, 8.46], [7.62, 1.75, 1.67], [1.17, 8.23, 5.7], [8.86, 2.34, 7.54], [10.07, 2.39, 10.44], [8.84, 4.62, 8.79], [8.66, 9.94, 0.62], [3.34, 9.86, 1.71], [5.22, 4.26, 3.49], [9.74, 2.57, 3.44], [6.29, 1.94, 4.1], [1.3, 2.05, 9.0], [7.84, 4.82, 5.91], [3.37, 7.33, 2.11], [3.07, 4.8, 0.49], [9.19, 9.26, 6.99], [2.8, 3.94, 6.89], [7.06, 2.96, 9.6], [0.64, 0.04, 3.8], [2.66, 5.89, 5.43], [5.1, 4.53, 5.95], [6.13, 2.58, 7.32], [3.27, 8.05, 10.43], [0.08, 6.12, 3.55], [0.67, 9.67, 0.55], [5.21, 7.07, 6.08], [7.38, 8.33, 9.65], [2.46, 10.74, 9.8], [6.49, 9.63, 3.81], [4.08, 2.77, 8.79], [9.52, 0.57, 5.74], [5.67, 6.28, 0.09], [7.33, 0.41, 8.81], [4.54, 0.54, 7.68], [10.12, 6.35, 6.44], [0.46, 2.84, 6.68], [3.75, 5.83, 8.45], [1.74, 7.34, 8.2], [0.11, 4.0, 1.59], [10.27, 8.15, 9.34], [9.72, 7.86, 1.6], [5.38, 0.52, 2.1], [1.1, 6.81, 0.6], [1.7, 2.94, 3.91], [1.3, 8.6, 2.87], [5.26, 1.9, 0.07], [5.55, 6.88, 3.2], [2.86, 5.04, 3.02], [3.37, 8.2, 4.56], [2.93, 9.5, 6.93], [8.59, 4.15, 1.0]], "Ta": [[8.81, 0.26, 7.55], [2.07, 8.43, 0.98], [7.65, 3.85, 7.51], [8.98, 8.23, 10.63], [9.46, 2.5, 1.59], [5.86, 1.55, 9.16], [4.57, 4.29, 7.77], [9.41, 6.65, 4.7], [3.72, 9.96, 8.59], [5.79, 2.52, 2.35]], "Zr": [[6.26, 5.94, 4.89], [10.43, 9.76, 2.42], [7.21, 10.51, 1.96], [0.49, 0.72, 10.42], [2.08, 9.94, 4.91], [2.38, 2.05, 7.32], [10.85, 7.92, 7.36], [3.36, 3.95, 4.8], [0.11, 1.78, 4.9], [9.78, 5.75, 1.72], [5.37, 0.84, 5.48], [2.02, 6.81, 3.77], [5.54, 8.19, 10.33], [4.65, 5.54, 1.85], [3.76, 0.71, 0.72], [3.36, 7.41, 6.71], [4.71, 8.91, 3.1], [2.03, 3.46, 1.84], [10.56, 3.3, 8.63], [2.16, 6.0, 9.84], [8.18, 9.57, 5.03]]}}, "density": {"method": "The volume that VASP's r²SCAN+rVV10 gave after the learned potential's quench.", "known_error": "It was 4% from the measured density (root mean square) in 45 oxide glasses and dense films.", "g_per_cm3": 6.46}, "thermal_conductivity": {"method": "Calculated by the harmonic theory of Allen and Feldman, in r²SCAN+rVV10 without spin, by our plane-wave PAW DFT code. That relaxed the cell's atoms again at its volume, to 0.003 eV/Å, and found its force constants by perturbation theory, at 500 eV and Γ. They were interpolated to 4×4×4 wavevectors, with the long-ranged forces of the Born charges. A mode's diffusivity sums its couplings to the others by the heat flux, and we gave that sum's delta function a Gaussian's standard deviation of 1.1 meV, which is four spacings of the lower half of the modes. The modes have Bose–Einstein statistics, and the structure is frozen at every temperature. Anharmonicity, the long free paths of sound waves, any electrons' heat and a film's interfaces are left out.", "known_error": "It usually reads low, and it failed its check on films. For about 55 bulk oxide glasses at room temperature, it gave a median 0.8 of the measured value, and 0.65 to 1.1 for eight in ten. About a quarter of those were measured as diffusivities, which we multiplied by our own heat capacities. For 19 oxide and nitride films the median was 0.8 too, but that range was 0.5 to 1.6, and it predicted the changes between one laboratory's films no better than assuming none. In–Zn and In–Ga–Zn oxides read 0.45 to 0.75, and no oxide of Hf or Zr could be checked. Other temperatures are nearly unchecked, and the cold values can be much lower still, as Si₃N₄'s was at 100 K.", "at_300_k_w_per_m_k": 0.88, "along_x_y_and_z_at_300_k_w_per_m_k": [0.896, 0.903, 0.841], "by_temperature_w_per_m_k": {"100 K": 0.417, "150 K": 0.594, "200 K": 0.723, "250 K": 0.814, "300 K": 0.88, "400 K": 0.962, "500 K": 1.01, "600 K": 1.04}}, "dielectric_response": {"method": "Perturbation theory in r²SCAN+rVV10 by our DFT code, on a shifted 2×2×2 mesh, with the ions' part from the harmonic modes at Γ. One soft mode can dominate that part in a cell.", "known_error": "These weren't themselves checked against measurements. In 356 oxide cells both constants were a median 2% above those of a method in VASP, whose static constant erred by about 25% against measured oxides. That one was 1.6 to 1.8 times too high for five of nine films with much La or Zr, and only 0.4 to 0.6 of the four highest measured constants, those of Nb₂O₅, SrTa₂O₆, LaLuO₃ and a bismuth borate.", "electronic_dielectric_constant": 4.59, "static_dielectric_constant": 22.9, "mean_born_charges_e": {"Hf": 5.7, "O": -2.55, "Ta": 5.92, "Zr": 5.28}}, "run_times": ["r²SCAN+rVV10 relaxation, perturbation theory with a field and Allen–Feldman sums in our DFT code (101 atoms): 647 s on 16 vCPUs (AMD EPYC)."]}